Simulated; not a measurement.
{"material": "amorphous Ca₀.₈Al₀.₂O₁.₁ on GaN", "family": "amorphous insulators on GaN and silicon carbide", "design": {"channel": "GaN", "host": "Ca", "guest": "Al", "share": 0.2, "nitrogen": 0}, "what": "one periodic stack of amorphous Ca₀.₈Al₀.₂O₁.₁ and GaN(0001), with two interfaces", "formula": "Al12Ca48Ga120H18N120O75", "method": "Quenched from the melt with the learned potential PET-MAD, and partly relaxed in r²SCAN with the channel's inner planes held. The barriers use this stack's line-up, HSE06 edges for the channel, and dielectric-dependent PBE0 edges for the vibrating glass. The channel is two mirrored halves, whose backs are capped with hydrogen and face each other across a gap.", "check_against_measurements": {"summary": "Barriers for holes were compared with 18 photoemission values from three groups, mostly of simple oxides on GaN. A change of insulator within one group's values was 0.63 eV off, against 1.03 eV for predicting no change, but among the metal oxides alone it was hardly better than predicting no change. Barriers for electrons failed the same check (1.6 eV off, no better than no change), and oxynitrides, the interface's own dipole and the other properties are unchecked.", "properties": {"barrier for holes": {"bar": "missed, with an error in a change of 0.63 eV, where 0.5 was allowed and predicting no change gives 1.03", "least_change_taken_as_resolved": "0.65 eV"}}, "failed": {"barrier for electrons": "an error in a change of 1.63 eV, against a bar of 0.50 and 1.60 for predicting no change"}}, "known_limit": "Against 12 measured cases on GaN and SiC, ten of this method's conduction edges were within about 0.8 eV, as often high as low. MgO's was about 3 eV too low, and that of an oxide of Al and Ti 1.5 eV too high. So a change in the barrier for electrons between insulators was no better than predicting none.", "caveats": ["By our own rule, a cell is partly crystallised if its cations' strongest Bragg peak is over half a perfect crystal's. Glassy ones have 0.15 to 0.4 of it, and some lie between.", "The hybrid's gaps of these glasses can miss those of real films by about 2 eV either way. Silica's is 9.9 eV against a measured 8.9 (Afanas'ev and Stesmans, 2000), and MgO's barriers on GaN are 2.3 eV for holes and 0.1 for electrons, against a measured 1.2 and 2.8 (Supardan and colleagues, 2019)."], "quench_ps": 13.8, "partly_crystallised": false, "strongest_bragg_peak_of_the_cations": 0.163, "barriers_ev": {"electrons": 1.212, "holes": 1.11}, "r2scan_gap_at_one_k_point_ev": 2.401, "largest_force_left_ev_angstrom": 0.058, "structure_from_learned_potential": {"lattice_angstrom": [[9.567, 5.524, 0.0], [-9.567, 5.524, 0.0], [0.0, 0.0, 52.028]], "sites_fractional": [["Ga", 0.0023, 0.5036, 0.5392], ["Ga", 0.17, 0.8378, 0.5373], ["Ga", 0.9969, 0.9939, 0.5429], ["Ga", 0.1667, 0.33, 0.5427], ["Ga", 0.3323, 0.665, 0.5389], ["Ga", 0.3345, 0.1653, 0.5424], ["Ga", 0.5031, 0.5041, 0.5402], ["Ga", 0.667, 0.8366, 0.5281], ["Ga", 0.5012, 0.0003, 0.538], ["Ga", 0.668, 0.3327, 0.5383], ["Ga", 0.8373, 0.6646, 0.5414], ["Ga", 0.8335, 0.1696, 0.5406], ["N", 0.1688, 0.6684, 0.5259], ["N", 0.3371, 0.004, 0.5263], ["N", 0.1634, 0.1619, 0.5292], ["N", 0.3323, 0.4972, 0.5279], ["N", 0.4966, 0.8307, 0.5255], ["N", 0.4997, 0.3353, 0.5279], ["N", 0.6722, 0.6698, 0.5265], ["N", 0.8366, 0.0048, 0.5272], ["N", 0.6694, 0.1666, 0.5259], ["N", 0.8348, 0.5012, 0.5269], ["N", 0.9985, 0.8323, 0.5274], ["N", 0.0021, 0.3339, 0.5283], ["Ga", 0.1664, 0.6666, 0.489], ["Ga", 0.3336, 0.0015, 0.4893], ["Ga", 0.1668, 0.1662, 0.4911], ["Ga", 0.3325, 0.4987, 0.4901], ["Ga", 0.4959, 0.8329, 0.4877], ["Ga", 0.499, 0.3324, 0.4902], ["Ga", 0.6675, 0.663, 0.4885], ["Ga", 0.8386, 0.0051, 0.4887], ["Ga", 0.6676, 0.167, 0.4891], ["Ga", 0.8339, 0.5004, 0.4896], ["Ga", 0.9991, 0.8333, 0.49], ["Ga", 0.0013, 0.3339, 0.4903], ["N", 0.0, 0.5, 0.4771], ["N", 0.1667, 0.8333, 0.4771], ["N", 0.0, 0.0, 0.4771], ["N", 0.1667, 0.3333, 0.4771], ["N", 0.3333, 0.6667, 0.4771], ["N", 0.3333, 0.1667, 0.4771], ["N", 0.5, 0.5, 0.4771], ["N", 0.6667, 0.8333, 0.4771], ["N", 0.5, 0.0, 0.4771], ["N", 0.6667, 0.3333, 0.4771], ["N", 0.8333, 0.6667, 0.4771], ["N", 0.8333, 0.1667, 0.4771], ["Ga", 0.0, 0.5, 0.4394], ["Ga", 0.1667, 0.8333, 0.4394], ["Ga", 0.0, 0.0, 0.4394], ["Ga", 0.1667, 0.3333, 0.4394], ["Ga", 0.3333, 0.6667, 0.4394], ["Ga", 0.3333, 0.1667, 0.4394], ["Ga", 0.5, 0.5, 0.4394], ["Ga", 0.6667, 0.8333, 0.4394], ["Ga", 0.5, 0.0, 0.4394], ["Ga", 0.6667, 0.3333, 0.4394], ["Ga", 0.8333, 0.6667, 0.4394], ["Ga", 0.8333, 0.1667, 0.4394], ["N", 0.1667, 0.6667, 0.4271], ["N", 0.3333, 1.0, 0.4271], ["N", 0.1667, 0.1667, 0.4271], ["N", 0.3333, 0.5, 0.4271], ["N", 0.5, 0.8333, 0.4271], ["N", 0.5, 0.3333, 0.4271], ["N", 0.6667, 0.6667, 0.4271], ["N", 0.8333, 1.0, 0.4271], ["N", 0.6667, 0.1667, 0.4271], ["N", 0.8333, 0.5, 0.4271], ["N", 0.0, 0.8333, 0.4271], ["N", 1.0, 0.3333, 0.4271], ["Ga", 0.1667, 0.6667, 0.3895], ["Ga", 0.3333, 1.0, 0.3895], ["Ga", 0.1667, 0.1667, 0.3895], ["Ga", 0.3333, 0.5, 0.3895], ["Ga", 0.5, 0.8333, 0.3895], ["Ga", 0.5, 0.3333, 0.3895], ["Ga", 0.6667, 0.6667, 0.3895], ["Ga", 0.8333, 1.0, 0.3895], ["Ga", 0.6667, 0.1667, 0.3895], ["Ga", 0.8333, 0.5, 0.3895], ["Ga", 0.0, 0.8333, 0.3895], ["Ga", 1.0, 0.3333, 0.3895], ["N", 0.0, 0.5, 0.3772], ["N", 0.1667, 0.8333, 0.3772], ["N", 0.0, 0.0, 0.3772], ["N", 0.1667, 0.3333, 0.3772], ["N", 0.3333, 0.6667, 0.3772], ["N", 0.3333, 0.1667, 0.3772], ["N", 0.5, 0.5, 0.3772], ["N", 0.6667, 0.8333, 0.3772], ["N", 0.5, 0.0, 0.3772], ["N", 0.6667, 0.3333, 0.3772], ["N", 0.8333, 0.6667, 0.3772], ["N", 0.8333, 0.1667, 0.3772], ["Ga", 0.0, 0.5, 0.3396], ["Ga", 0.1667, 0.8333, 0.3396], ["Ga", 0.0, 0.0, 0.3396], ["Ga", 0.1667, 0.3333, 0.3396], ["Ga", 0.3333, 0.6667, 0.3396], ["Ga", 0.3333, 0.1667, 0.3396], ["Ga", 0.5, 0.5, 0.3396], ["Ga", 0.6667, 0.8333, 0.3396], ["Ga", 0.5, 0.0, 0.3396], ["Ga", 0.6667, 0.3333, 0.3396], ["Ga", 0.8333, 0.6667, 0.3396], ["Ga", 0.8333, 0.1667, 0.3396], ["N", 0.1667, 0.6667, 0.3273], ["N", 0.3333, 1.0, 0.3273], ["N", 0.1667, 0.1667, 0.3273], ["N", 0.3333, 0.5, 0.3273], ["N", 0.5, 0.8333, 0.3273], ["N", 0.5, 0.3333, 0.3273], ["N", 0.6667, 0.6667, 0.3273], ["N", 0.8333, 1.0, 0.3273], ["N", 0.6667, 0.1667, 0.3273], ["N", 0.8333, 0.5, 0.3273], ["N", 0.0, 0.8333, 0.3273], ["N", 1.0, 0.3333, 0.3273], ["H", 0.3333, 1.0, 0.3077], ["H", 0.1667, 0.1667, 0.3077], ["H", 0.3333, 0.5, 0.3077], ["H", 0.5, 0.8333, 0.3077], ["H", 0.6667, 0.6667, 0.3077], ["H", 0.6667, 0.1667, 0.3077], ["H", 0.8333, 0.5, 0.3077], ["H", 0.0, 0.8333, 0.3077], ["H", 1.0, 0.3333, 0.3077], ["Ga", 0.0029, 0.4999, 0.0012], ["Ga", 0.165, 0.8259, 0.9998], ["Ga", 0.0012, 0.9948, 0.0012], ["Ga", 0.172, 0.3317, 0.0001], ["Ga", 0.3308, 0.66, 0.0021], ["Ga", 0.3328, 0.1668, 0.0065], ["Ga", 0.5031, 0.5002, 0.9967], ["Ga", 0.6705, 0.834, 0.0004], ["Ga", 0.4991, 0.993, 0.9985], ["Ga", 0.6688, 0.3267, 0.9974], ["Ga", 0.8335, 0.6625, 0.9986], ["Ga", 0.8388, 0.1682, 0.9981], ["N", 0.1702, 0.6679, 0.014], ["N", 0.3346, 0.9978, 0.011], ["N", 0.165, 0.1614, 0.0141], ["N", 0.339, 0.4973, 0.0127], ["N", 0.5003, 0.8313, 0.0126], ["N", 0.5031, 0.333, 0.0111], ["N", 0.6678, 0.6646, 0.0115], ["N", 0.8368, 0.001, 0.012], ["N", 0.6659, 0.1593, 0.011], ["N", 0.8291, 0.4947, 0.0118], ["N", 0.0002, 0.8273, 0.0128], ["N", 0.0038, 0.3314, 0.0124], ["Ga", 0.167, 0.6667, 0.0506], ["Ga", 0.3337, 0.9977, 0.0501], ["Ga", 0.1649, 0.1662, 0.0511], ["Ga", 0.3346, 0.4994, 0.0498], ["Ga", 0.5004, 0.8334, 0.0499], ["Ga", 0.5032, 0.3363, 0.0497], ["Ga", 0.6669, 0.6662, 0.0491], ["Ga", 0.8335, 0.0007, 0.0496], ["Ga", 0.667, 0.1658, 0.0489], ["Ga", 0.8326, 0.4996, 0.0493], ["Ga", 0.9995, 0.8318, 0.0499], ["Ga", 0.0002, 0.3327, 0.0496], ["N", 0.0, 0.5, 0.0622], ["N", 0.1667, 0.8333, 0.0622], ["N", 0.0, 0.0, 0.0622], ["N", 0.1667, 0.3333, 0.0622], ["N", 0.3333, 0.6667, 0.0622], ["N", 0.3333, 0.1667, 0.0622], ["N", 0.5, 0.5, 0.0622], ["N", 0.6667, 0.8333, 0.0622], ["N", 0.5, 0.0, 0.0622], ["N", 0.6667, 0.3333, 0.0622], ["N", 0.8333, 0.6667, 0.0622], ["N", 0.8333, 0.1667, 0.0622], ["Ga", 0.0, 0.5, 0.0998], ["Ga", 0.1667, 0.8333, 0.0998], ["Ga", 0.0, 0.0, 0.0998], ["Ga", 0.1667, 0.3333, 0.0998], ["Ga", 0.3333, 0.6667, 0.0998], ["Ga", 0.3333, 0.1667, 0.0998], ["Ga", 0.5, 0.5, 0.0998], ["Ga", 0.6667, 0.8333, 0.0998], ["Ga", 0.5, 0.0, 0.0998], ["Ga", 0.6667, 0.3333, 0.0998], ["Ga", 0.8333, 0.6667, 0.0998], ["Ga", 0.8333, 0.1667, 0.0998], ["N", 0.1667, 0.6667, 0.1121], ["N", 0.3333, 1.0, 0.1121], ["N", 0.1667, 0.1667, 0.1121], ["N", 0.3333, 0.5, 0.1121], ["N", 0.5, 0.8333, 0.1121], ["N", 0.5, 0.3333, 0.1121], ["N", 0.6667, 0.6667, 0.1121], ["N", 0.8333, 1.0, 0.1121], ["N", 0.6667, 0.1667, 0.1121], ["N", 0.8333, 0.5, 0.1121], ["N", 0.0, 0.8333, 0.1121], ["N", 1.0, 0.3333, 0.1121], ["Ga", 0.1667, 0.6667, 0.1498], ["Ga", 0.3333, 1.0, 0.1498], ["Ga", 0.1667, 0.1667, 0.1498], ["Ga", 0.3333, 0.5, 0.1498], ["Ga", 0.5, 0.8333, 0.1498], ["Ga", 0.5, 0.3333, 0.1498], ["Ga", 0.6667, 0.6667, 0.1498], ["Ga", 0.8333, 1.0, 0.1498], ["Ga", 0.6667, 0.1667, 0.1498], ["Ga", 0.8333, 0.5, 0.1498], ["Ga", 0.0, 0.8333, 0.1498], ["Ga", 1.0, 0.3333, 0.1498], ["N", 0.0, 0.5, 0.1621], ["N", 0.1667, 0.8333, 0.1621], ["N", 0.0, 0.0, 0.1621], ["N", 0.1667, 0.3333, 0.1621], ["N", 0.3333, 0.6667, 0.1621], ["N", 0.3333, 0.1667, 0.1621], ["N", 0.5, 0.5, 0.1621], ["N", 0.6667, 0.8333, 0.1621], ["N", 0.5, 0.0, 0.1621], ["N", 0.6667, 0.3333, 0.1621], ["N", 0.8333, 0.6667, 0.1621], ["N", 0.8333, 0.1667, 0.1621], ["Ga", 0.0, 0.5, 0.1997], ["Ga", 0.1667, 0.8333, 0.1997], ["Ga", 0.0, 0.0, 0.1997], ["Ga", 0.1667, 0.3333, 0.1997], ["Ga", 0.3333, 0.6667, 0.1997], ["Ga", 0.3333, 0.1667, 0.1997], ["Ga", 0.5, 0.5, 0.1997], ["Ga", 0.6667, 0.8333, 0.1997], ["Ga", 0.5, 0.0, 0.1997], ["Ga", 0.6667, 0.3333, 0.1997], ["Ga", 0.8333, 0.6667, 0.1997], ["Ga", 0.8333, 0.1667, 0.1997], ["N", 0.1667, 0.6667, 0.212], ["N", 0.3333, 1.0, 0.212], ["N", 0.1667, 0.1667, 0.212], ["N", 0.3333, 0.5, 0.212], ["N", 0.5, 0.8333, 0.212], ["N", 0.5, 0.3333, 0.212], ["N", 0.6667, 0.6667, 0.212], ["N", 0.8333, 1.0, 0.212], ["N", 0.6667, 0.1667, 0.212], ["N", 0.8333, 0.5, 0.212], ["N", 0.0, 0.8333, 0.212], ["N", 1.0, 0.3333, 0.212], ["H", 0.3333, 1.0, 0.2316], ["H", 0.1667, 0.1667, 0.2316], ["H", 0.3333, 0.5, 0.2316], ["H", 0.5, 0.8333, 0.2316], ["H", 0.6667, 0.6667, 0.2316], ["H", 0.6667, 0.1667, 0.2316], ["H", 0.8333, 0.5, 0.2316], ["H", 0.0, 0.8333, 0.2316], ["H", 1.0, 0.3333, 0.2316], ["O", 0.4547, 0.1561, 0.91], ["Ca", 0.3296, 0.4773, 0.9404], ["Ca", 0.3544, 0.5204, 0.5977], ["O", 0.0172, 0.9874, 0.9661], ["O", 0.8629, 0.964, 0.6904], ["O", 0.2061, 0.3108, 0.9672], ["O", 0.1186, 0.4271, 0.921], ["O", 0.6553, 0.8433, 0.9652], ["Ca", 0.3052, 0.3799, 0.7709], ["O", 0.5052, 0.4047, 0.7928], ["O", 0.0246, 0.5329, 0.968], ["Ca", 0.3571, 0.992, 0.6003], ["Ca", 0.8767, 0.5915, 0.6659], ["O", 0.6592, 0.1585, 0.6691], ["Ca", 0.7489, 0.0841, 0.7031], ["O", 0.6021, 0.2764, 0.8631], ["O", 0.4043, 0.3038, 0.6838], ["Ca", 0.1058, 0.974, 0.6582], ["O", 0.7381, 0.304, 0.9094], ["Ca", 0.4812, 0.5447, 0.8781], ["Ca", 0.4819, 0.7633, 0.819], ["O", 0.3837, 0.6054, 0.7438], ["O", 0.4218, 0.686, 0.8601], ["Ca", 0.2494, 0.2188, 0.608], ["O", 0.2936, 0.9746, 0.7875], ["Ca", 0.6624, 0.1185, 0.9405], ["O", 0.3394, 0.6589, 0.9667], ["Ca", 0.0884, 0.9592, 0.7764], ["Ca", 0.5712, 0.3694, 0.9333], ["Ca", 0.0246, 0.1648, 0.9452], ["O", 0.2128, 0.4632, 0.6325], ["Ca", 0.5979, 0.9801, 0.639], ["Ca", 0.2079, 0.6428, 0.6529], ["O", 0.4773, 0.1349, 0.7182], ["O", 0.0618, 0.706, 0.6942], ["Al", 0.4665, 0.4884, 0.8179], ["Ca", 0.1182, 0.1931, 0.8338], ["Ca", 0.1447, 0.8466, 0.8316], ["O", 0.9076, 0.0112, 0.851], ["O", 0.9488, 0.785, 0.8049], ["Ca", 0.054, 0.4671, 0.7067], ["Ca", 0.2192, 0.5389, 0.8415], ["O", 0.9445, 0.9512, 0.5768], ["O", 0.8232, 0.1703, 0.5768], ["O", 0.9206, 0.7756, 0.6424], ["Ca", 0.5107, 0.2635, 0.6466], ["O", 0.2621, 0.5179, 0.6889], ["O", 0.6968, 0.8671, 0.6205], ["Al", 0.5999, 0.1846, 0.8902], ["O", 0.872, 0.2237, 0.6319], ["Ca", 0.0541, 0.1005, 0.7167], ["O", 0.1798, 0.1785, 0.794], ["Al", 0.06, 0.7543, 0.8991], ["O", 0.289, 0.2583, 0.7328], ["O", 0.239, 0.7213, 0.8214], ["Ca", 0.3718, 0.1779, 0.8099], ["Ca", 0.9047, 0.3976, 0.9383], ["O", 0.5248, 0.5042, 0.9614], ["O", 0.3865, 0.3786, 0.8439], ["Ca", 0.6494, 0.4566, 0.5987], ["O", 0.4534, 0.4038, 0.6237], ["O", 0.6462, 0.5477, 0.9036], ["O", 0.9477, 0.4253, 0.6688], ["Ca", 0.7689, 0.7862, 0.7189], ["O", 0.968, 0.2438, 0.713], ["Ca", 0.4073, 0.4852, 0.6591], ["O", 0.327, 0.6777, 0.5744], ["Al", 0.1328, 0.3308, 0.8954], ["O", 0.3158, 0.0527, 0.6406], ["O", 0.6797, 0.3164, 0.5729], ["O", 0.4212, 0.8312, 0.667], ["O", 0.6613, 0.297, 0.9628], ["O", 0.8491, 0.6944, 0.9632], ["Ca", 0.8981, 0.0617, 0.6087], ["O", 0.5274, 0.0019, 0.5723], ["Ca", 0.9981, 0.7907, 0.6013], ["O", 0.045, 0.8791, 0.92], ["O", 0.4836, 0.7292, 0.9233], ["Ca", 0.2542, 0.7481, 0.7795], ["Ca", 0.7522, 0.8063, 0.6582], ["Ca", 0.4522, 0.0036, 0.7517], ["Al", 0.49, 0.7997, 0.954], ["Ca", 0.4117, 0.0159, 0.6786], ["O", 0.4869, 0.8419, 0.7785], ["O", 0.3356, 0.1513, 0.577], ["O", 0.1771, 0.8339, 0.5724], ["O", 0.2156, 0.0664, 0.8498], ["O", 0.3411, 0.5299, 0.8062], ["O", 0.6176, 0.633, 0.6875], ["Ca", 0.0595, 0.2887, 0.6593], ["Ca", 0.6825, 0.6945, 0.9378], ["O", 0.211, 0.0155, 0.6996], ["O", 0.5841, 0.1379, 0.6158], ["O", 0.1686, 0.3311, 0.5783], ["O", 0.3052, 0.3581, 0.8996], ["O", 0.8527, 0.1833, 0.9628], ["Ca", 0.3796, 0.7394, 0.7075], ["Ca", 0.1712, 0.6462, 0.9384], ["Ca", 0.0427, 0.9949, 0.882], ["O", 0.0736, 0.1245, 0.6361], ["O", 0.2408, 0.8159, 0.9041], ["O", 0.5325, 0.5518, 0.5741], ["Al", 0.0072, 0.8365, 0.9533], ["Al", 0.1802, 0.6865, 0.5846], ["Ca", 0.302, 0.9837, 0.9338], ["O", 0.7406, 0.415, 0.6385], ["O", 0.0286, 0.5353, 0.5741], ["Al", 0.536, 0.763, 0.7543], ["O", 0.1585, 0.8344, 0.9641], ["O", 0.9857, 0.7628, 0.8691], ["O", 0.6268, 0.0414, 0.8905], ["Al", 0.6595, 0.1604, 0.5855], ["O", 0.0049, 0.1517, 0.9023], ["O", 0.9696, 0.5903, 0.9122], ["Al", 0.7951, 0.3, 0.6507], ["Ca", 0.7907, 0.4942, 0.8838], ["Ca", 0.8501, 0.1436, 0.8733], ["O", 0.077, 0.3385, 0.8634], ["Ca", 0.728, 0.6223, 0.7869], ["Al", 0.3564, 0.1868, 0.7104], ["Ca", 0.8378, 0.7958, 0.8394], ["O", 0.6239, 0.6483, 0.8242], ["Ca", 0.4223, 0.4794, 0.7136], ["O", 0.4727, 0.9519, 0.9609], ["O", 0.168, 0.7222, 0.6166], ["Al", 0.1277, 0.8452, 0.7168], ["Ca", 0.3831, 0.2339, 0.8738], ["Ca", 0.0102, 0.3706, 0.6], ["Ca", 0.7018, 0.7738, 0.5831], ["O", 0.0075, 0.8761, 0.7352], ["Ca", 0.4391, 0.8284, 0.8899], ["O", 0.5877, 0.8883, 0.7282], ["O", 0.6684, 0.7204, 0.7579], ["O", 0.2534, 0.8215, 0.7347], ["O", 0.8167, 0.6539, 0.5767]]}, "structure_after_r2scan": {"lattice_angstrom": [[9.567, 5.524, 0.0], [-9.567, 5.524, 0.0], [0.0, 0.0, 52.028]], "sites_fractional": [["Ga", 0.0009, 0.5042, 0.5389], ["Ga", 0.1715, 0.8399, 0.5379], ["Ga", 0.9965, 0.9986, 0.5421], ["Ga", 0.1676, 0.3316, 0.5423], ["Ga", 0.3299, 0.6671, 0.5401], ["Ga", 0.3334, 0.1665, 0.5425], ["Ga", 0.5053, 0.5076, 0.54], ["Ga", 0.6668, 0.8373, 0.5287], ["Ga", 0.5025, 0.0035, 0.5384], ["Ga", 0.6672, 0.3352, 0.5381], ["Ga", 0.8376, 0.6679, 0.5412], ["Ga", 0.8336, 0.1725, 0.5407], ["N", 0.1684, 0.6703, 0.5261], ["N", 0.3376, 0.0053, 0.5266], ["N", 0.1641, 0.1644, 0.5288], ["N", 0.3335, 0.5014, 0.5282], ["N", 0.496, 0.832, 0.5263], ["N", 0.4985, 0.3367, 0.5279], ["N", 0.6736, 0.6719, 0.526], ["N", 0.8352, 0.007, 0.527], ["N", 0.6698, 0.1692, 0.5259], ["N", 0.8344, 0.5036, 0.5268], ["N", 0.0006, 0.8359, 0.5277], ["N", 0.0025, 0.3355, 0.5282], ["Ga", 0.1666, 0.6671, 0.4893], ["Ga", 0.3336, 0.0017, 0.4896], ["Ga", 0.167, 0.1667, 0.4909], ["Ga", 0.3325, 0.4994, 0.4904], ["Ga", 0.4955, 0.8329, 0.4883], ["Ga", 0.4987, 0.3326, 0.4902], ["Ga", 0.6677, 0.6636, 0.4884], ["Ga", 0.8382, 0.0053, 0.4888], ["Ga", 0.6677, 0.1674, 0.4892], ["Ga", 0.8338, 0.5007, 0.4896], ["Ga", 0.9997, 0.8337, 0.4901], ["Ga", 0.0012, 0.334, 0.4904], ["N", 0.0, 0.5, 0.4771], ["N", 0.1667, 0.8333, 0.4771], ["N", 0.0, 0.0, 0.4771], ["N", 0.1667, 0.3333, 0.4771], ["N", 0.3333, 0.6667, 0.4771], ["N", 0.3333, 0.1667, 0.4771], ["N", 0.5, 0.5, 0.4771], ["N", 0.6667, 0.8333, 0.4771], ["N", 0.5, 0.0, 0.4771], ["N", 0.6667, 0.3333, 0.4771], ["N", 0.8333, 0.6667, 0.4771], ["N", 0.8333, 0.1667, 0.4771], ["Ga", 0.0, 0.5, 0.4394], ["Ga", 0.1667, 0.8333, 0.4394], ["Ga", 0.0, 0.0, 0.4394], ["Ga", 0.1667, 0.3333, 0.4394], ["Ga", 0.3333, 0.6667, 0.4394], ["Ga", 0.3333, 0.1667, 0.4394], ["Ga", 0.5, 0.5, 0.4394], ["Ga", 0.6667, 0.8333, 0.4394], ["Ga", 0.5, 0.0, 0.4394], ["Ga", 0.6667, 0.3333, 0.4394], ["Ga", 0.8333, 0.6667, 0.4394], ["Ga", 0.8333, 0.1667, 0.4394], ["N", 0.1667, 0.6667, 0.4271], ["N", 0.3333, 1.0, 0.4271], ["N", 0.1667, 0.1667, 0.4271], ["N", 0.3333, 0.5, 0.4271], ["N", 0.5, 0.8333, 0.4271], ["N", 0.5, 0.3333, 0.4271], ["N", 0.6667, 0.6667, 0.4271], ["N", 0.8333, 1.0, 0.4271], ["N", 0.6667, 0.1667, 0.4271], ["N", 0.8333, 0.5, 0.4271], ["N", 0.0, 0.8333, 0.4271], ["N", 1.0, 0.3333, 0.4271], ["Ga", 0.1667, 0.6667, 0.3895], ["Ga", 0.3333, 1.0, 0.3895], ["Ga", 0.1667, 0.1667, 0.3895], ["Ga", 0.3333, 0.5, 0.3895], ["Ga", 0.5, 0.8333, 0.3895], ["Ga", 0.5, 0.3333, 0.3895], ["Ga", 0.6667, 0.6667, 0.3895], ["Ga", 0.8333, 1.0, 0.3895], ["Ga", 0.6667, 0.1667, 0.3895], ["Ga", 0.8333, 0.5, 0.3895], ["Ga", 0.0, 0.8333, 0.3895], ["Ga", 1.0, 0.3333, 0.3895], ["N", 0.0, 0.5, 0.3772], ["N", 0.1667, 0.8333, 0.3772], ["N", 0.0, 0.0, 0.3772], ["N", 0.1667, 0.3333, 0.3772], ["N", 0.3333, 0.6667, 0.3772], ["N", 0.3333, 0.1667, 0.3772], ["N", 0.5, 0.5, 0.3772], ["N", 0.6667, 0.8333, 0.3772], ["N", 0.5, 0.0, 0.3772], ["N", 0.6667, 0.3333, 0.3772], ["N", 0.8333, 0.6667, 0.3772], ["N", 0.8333, 0.1667, 0.3772], ["Ga", 0.0, 0.5, 0.3396], ["Ga", 0.1667, 0.8333, 0.3396], ["Ga", 0.0, 0.0, 0.3396], ["Ga", 0.1667, 0.3333, 0.3396], ["Ga", 0.3333, 0.6667, 0.3396], ["Ga", 0.3333, 0.1667, 0.3396], ["Ga", 0.5, 0.5, 0.3396], ["Ga", 0.6667, 0.8333, 0.3396], ["Ga", 0.5, 0.0, 0.3396], ["Ga", 0.6667, 0.3333, 0.3396], ["Ga", 0.8333, 0.6667, 0.3396], ["Ga", 0.8333, 0.1667, 0.3396], ["N", 0.1667, 0.6667, 0.3273], ["N", 0.3333, 1.0, 0.3273], ["N", 0.1667, 0.1667, 0.3273], ["N", 0.3333, 0.5, 0.3273], ["N", 0.5, 0.8333, 0.3273], ["N", 0.5, 0.3333, 0.3273], ["N", 0.6667, 0.6667, 0.3273], ["N", 0.8333, 1.0, 0.3273], ["N", 0.6667, 0.1667, 0.3273], ["N", 0.8333, 0.5, 0.3273], ["N", 0.0, 0.8333, 0.3273], ["N", 1.0, 0.3333, 0.3273], ["H", 0.3333, 1.0, 0.3077], ["H", 0.1667, 0.1667, 0.3077], ["H", 0.3333, 0.5, 0.3077], ["H", 0.5, 0.8333, 0.3077], ["H", 0.6667, 0.6667, 0.3077], ["H", 0.6667, 0.1667, 0.3077], ["H", 0.8333, 0.5, 0.3077], ["H", 0.0, 0.8333, 0.3077], ["H", 1.0, 0.3333, 0.3077], ["Ga", 0.0007, 0.5003, 0.001], ["Ga", 0.162, 0.8263, 0.9996], ["Ga", 0.9987, 0.9951, 0.0011], ["Ga", 0.1695, 0.3306, 0.0], ["Ga", 0.3282, 0.6599, 0.0018], ["Ga", 0.3309, 0.1672, 0.0063], ["Ga", 0.5007, 0.5004, 0.9968], ["Ga", 0.6676, 0.834, 0.9999], ["Ga", 0.4961, 0.9925, 0.9984], ["Ga", 0.666, 0.3269, 0.9977], ["Ga", 0.8311, 0.6627, 0.9987], ["Ga", 0.8357, 0.1685, 0.9982], ["N", 0.1681, 0.6683, 0.0137], ["N", 0.3322, 0.9977, 0.0109], ["N", 0.163, 0.1612, 0.014], ["N", 0.3362, 0.4971, 0.0125], ["N", 0.4979, 0.8309, 0.0124], ["N", 0.5011, 0.3336, 0.0112], ["N", 0.6658, 0.6653, 0.0114], ["N", 0.8339, 0.0008, 0.0119], ["N", 0.6632, 0.1591, 0.0111], ["N", 0.8274, 0.4952, 0.0118], ["N", 0.998, 0.8276, 0.0127], ["N", 0.002, 0.3319, 0.0122], ["Ga", 0.1668, 0.6668, 0.0504], ["Ga", 0.3334, 0.9977, 0.05], ["Ga", 0.1645, 0.1662, 0.0511], ["Ga", 0.3343, 0.4995, 0.0497], ["Ga", 0.5001, 0.8333, 0.0497], ["Ga", 0.5029, 0.3363, 0.0497], ["Ga", 0.6667, 0.6664, 0.049], ["Ga", 0.833, 0.0006, 0.0495], ["Ga", 0.6666, 0.1657, 0.0489], ["Ga", 0.8323, 0.4998, 0.0493], ["Ga", 0.9992, 0.8319, 0.0498], ["Ga", 0.0, 0.3329, 0.0495], ["N", 0.0, 0.5, 0.0622], ["N", 0.1667, 0.8333, 0.0622], ["N", 0.0, 0.0, 0.0622], ["N", 0.1667, 0.3333, 0.0622], ["N", 0.3333, 0.6667, 0.0622], ["N", 0.3333, 0.1667, 0.0622], ["N", 0.5, 0.5, 0.0622], ["N", 0.6667, 0.8333, 0.0622], ["N", 0.5, 0.0, 0.0622], ["N", 0.6667, 0.3333, 0.0622], ["N", 0.8333, 0.6667, 0.0622], ["N", 0.8333, 0.1667, 0.0622], ["Ga", 0.0, 0.5, 0.0998], ["Ga", 0.1667, 0.8333, 0.0998], ["Ga", 0.0, 0.0, 0.0998], ["Ga", 0.1667, 0.3333, 0.0998], ["Ga", 0.3333, 0.6667, 0.0998], ["Ga", 0.3333, 0.1667, 0.0998], ["Ga", 0.5, 0.5, 0.0998], ["Ga", 0.6667, 0.8333, 0.0998], ["Ga", 0.5, 0.0, 0.0998], ["Ga", 0.6667, 0.3333, 0.0998], ["Ga", 0.8333, 0.6667, 0.0998], ["Ga", 0.8333, 0.1667, 0.0998], ["N", 0.1667, 0.6667, 0.1121], ["N", 0.3333, 1.0, 0.1121], ["N", 0.1667, 0.1667, 0.1121], ["N", 0.3333, 0.5, 0.1121], ["N", 0.5, 0.8333, 0.1121], ["N", 0.5, 0.3333, 0.1121], ["N", 0.6667, 0.6667, 0.1121], ["N", 0.8333, 1.0, 0.1121], ["N", 0.6667, 0.1667, 0.1121], ["N", 0.8333, 0.5, 0.1121], ["N", 0.0, 0.8333, 0.1121], ["N", 1.0, 0.3333, 0.1121], ["Ga", 0.1667, 0.6667, 0.1498], ["Ga", 0.3333, 1.0, 0.1498], ["Ga", 0.1667, 0.1667, 0.1498], ["Ga", 0.3333, 0.5, 0.1498], ["Ga", 0.5, 0.8333, 0.1498], ["Ga", 0.5, 0.3333, 0.1498], ["Ga", 0.6667, 0.6667, 0.1498], ["Ga", 0.8333, 1.0, 0.1498], ["Ga", 0.6667, 0.1667, 0.1498], ["Ga", 0.8333, 0.5, 0.1498], ["Ga", 0.0, 0.8333, 0.1498], ["Ga", 1.0, 0.3333, 0.1498], ["N", 0.0, 0.5, 0.1621], ["N", 0.1667, 0.8333, 0.1621], ["N", 0.0, 0.0, 0.1621], ["N", 0.1667, 0.3333, 0.1621], ["N", 0.3333, 0.6667, 0.1621], ["N", 0.3333, 0.1667, 0.1621], ["N", 0.5, 0.5, 0.1621], ["N", 0.6667, 0.8333, 0.1621], ["N", 0.5, 0.0, 0.1621], ["N", 0.6667, 0.3333, 0.1621], ["N", 0.8333, 0.6667, 0.1621], ["N", 0.8333, 0.1667, 0.1621], ["Ga", 0.0, 0.5, 0.1997], ["Ga", 0.1667, 0.8333, 0.1997], ["Ga", 0.0, 0.0, 0.1997], ["Ga", 0.1667, 0.3333, 0.1997], ["Ga", 0.3333, 0.6667, 0.1997], ["Ga", 0.3333, 0.1667, 0.1997], ["Ga", 0.5, 0.5, 0.1997], ["Ga", 0.6667, 0.8333, 0.1997], ["Ga", 0.5, 0.0, 0.1997], ["Ga", 0.6667, 0.3333, 0.1997], ["Ga", 0.8333, 0.6667, 0.1997], ["Ga", 0.8333, 0.1667, 0.1997], ["N", 0.1667, 0.6667, 0.212], ["N", 0.3333, 1.0, 0.212], ["N", 0.1667, 0.1667, 0.212], ["N", 0.3333, 0.5, 0.212], ["N", 0.5, 0.8333, 0.212], ["N", 0.5, 0.3333, 0.212], ["N", 0.6667, 0.6667, 0.212], ["N", 0.8333, 1.0, 0.212], ["N", 0.6667, 0.1667, 0.212], ["N", 0.8333, 0.5, 0.212], ["N", 0.0, 0.8333, 0.212], ["N", 1.0, 0.3333, 0.212], ["H", 0.3333, 1.0, 0.2316], ["H", 0.1667, 0.1667, 0.2316], ["H", 0.3333, 0.5, 0.2316], ["H", 0.5, 0.8333, 0.2316], ["H", 0.6667, 0.6667, 0.2316], ["H", 0.6667, 0.1667, 0.2316], ["H", 0.8333, 0.5, 0.2316], ["H", 0.0, 0.8333, 0.2316], ["H", 1.0, 0.3333, 0.2316], ["O", 0.4411, 0.1589, 0.9101], ["Ca", 0.319, 0.4755, 0.9404], ["Ca", 0.3594, 0.5208, 0.5959], ["O", 0.0091, 0.9878, 0.966], ["O", 0.8448, 0.9996, 0.6891], ["O", 0.2001, 0.306, 0.9669], ["O", 0.1043, 0.4251, 0.9215], ["O", 0.6472, 0.8394, 0.9647], ["Ca", 0.2854, 0.3749, 0.772], ["O", 0.4903, 0.4123, 0.7928], ["O", 0.0185, 0.5337, 0.9678], ["Ca", 0.3657, 0.0021, 0.6012], ["Ca", 0.9538, 0.6459, 0.6537], ["O", 0.6856, 0.2069, 0.6707], ["Ca", 0.7469, 0.1291, 0.7055], ["O", 0.5912, 0.2729, 0.863], ["O", 0.4253, 0.3339, 0.6856], ["Ca", 0.0983, 0.9975, 0.6582], ["O", 0.7229, 0.3083, 0.91], ["Ca", 0.4644, 0.5546, 0.8796], ["Ca", 0.4518, 0.7641, 0.8172], ["O", 0.3296, 0.6273, 0.7369], ["O", 0.4044, 0.6922, 0.859], ["Ca", 0.2647, 0.2283, 0.6099], ["O", 0.2844, 0.9808, 0.7919], ["Ca", 0.655, 0.1191, 0.9405], ["O", 0.3323, 0.6583, 0.9663], ["Ca", 0.0862, 0.9603, 0.7737], ["Ca", 0.562, 0.3676, 0.9335], ["Ca", 0.0151, 0.1649, 0.945], ["O", 0.2241, 0.4705, 0.6299], ["Ca", 0.6306, 0.026, 0.6421], ["Ca", 0.2275, 0.6454, 0.6502], ["O", 0.4504, 0.1226, 0.7165], ["O", 0.1048, 0.7915, 0.6877], ["Al", 0.4548, 0.4997, 0.8177], ["Ca", 0.0975, 0.1915, 0.833], ["Ca", 0.1346, 0.8573, 0.8298], ["O", 0.8936, 0.0121, 0.8504], ["O", 0.9311, 0.7901, 0.8017], ["Ca", 0.0998, 0.5023, 0.7095], ["Ca", 0.1982, 0.5412, 0.8417], ["O", 0.9416, 0.9642, 0.5761], ["O", 0.8253, 0.1808, 0.5769], ["O", 0.922, 0.8125, 0.6384], ["Ca", 0.5319, 0.2765, 0.6491], ["O", 0.274, 0.5261, 0.6847], ["O", 0.7002, 0.8907, 0.6207], ["Al", 0.5873, 0.1858, 0.8908], ["O", 0.8809, 0.2468, 0.6329], ["Ca", 0.0436, 0.1293, 0.7175], ["O", 0.1657, 0.1773, 0.7937], ["Al", 0.0479, 0.7552, 0.8984], ["O", 0.293, 0.2815, 0.7335], ["O", 0.2083, 0.7138, 0.8201], ["Ca", 0.3615, 0.1876, 0.8118], ["Ca", 0.8928, 0.4002, 0.9385], ["O", 0.5166, 0.5037, 0.9614], ["O", 0.3938, 0.3974, 0.845], ["Ca", 0.666, 0.4708, 0.5995], ["O", 0.4703, 0.4134, 0.6238], ["O", 0.6286, 0.5439, 0.9036], ["O", 0.987, 0.4654, 0.6684], ["Ca", 0.7459, 0.8221, 0.7188], ["O", 0.9698, 0.2804, 0.7174], ["Ca", 0.4231, 0.4944, 0.6588], ["O", 0.3149, 0.6755, 0.5759], ["Al", 0.1166, 0.3305, 0.8954], ["O", 0.3101, 0.0698, 0.6403], ["O", 0.6749, 0.322, 0.5727], ["O", 0.4275, 0.8547, 0.6615], ["O", 0.6542, 0.2975, 0.9631], ["O", 0.8429, 0.694, 0.9632], ["Ca", 0.9036, 0.0779, 0.6086], ["O", 0.5304, 0.0111, 0.5727], ["Ca", 0.0073, 0.8256, 0.5985], ["O", 0.0329, 0.8786, 0.9197], ["O", 0.4732, 0.7285, 0.9223], ["Ca", 0.2197, 0.7453, 0.7785], ["Ca", 0.7527, 0.8272, 0.6576], ["Ca", 0.4202, 0.0044, 0.7522], ["Al", 0.4827, 0.7984, 0.9533], ["Ca", 0.3466, 0.9833, 0.678], ["O", 0.4526, 0.8358, 0.7766], ["O", 0.3262, 0.1461, 0.577], ["O", 0.181, 0.837, 0.5733], ["O", 0.2044, 0.0781, 0.8498], ["O", 0.3175, 0.5254, 0.8064], ["O", 0.5903, 0.6762, 0.6871], ["Ca", 0.0745, 0.3126, 0.6591], ["Ca", 0.6749, 0.6913, 0.9378], ["O", 0.1922, 0.0564, 0.6999], ["O", 0.5877, 0.1547, 0.6162], ["O", 0.1723, 0.3322, 0.5778], ["O", 0.2898, 0.3614, 0.8993], ["O", 0.8451, 0.1837, 0.9629], ["Ca", 0.4406, 0.7542, 0.6964], ["Ca", 0.1621, 0.6468, 0.9378], ["Ca", 0.0301, 0.9957, 0.8815], ["O", 0.0807, 0.1494, 0.6354], ["O", 0.2287, 0.8163, 0.9037], ["O", 0.5419, 0.5624, 0.5735], ["Al", 0.9995, 0.8376, 0.9531], ["Al", 0.1656, 0.683, 0.5861], ["Ca", 0.2929, 0.9836, 0.9335], ["O", 0.7652, 0.4477, 0.6388], ["O", 0.0214, 0.5327, 0.5737], ["Al", 0.4905, 0.7594, 0.7509], ["O", 0.1512, 0.8355, 0.9638], ["O", 0.975, 0.7675, 0.8684], ["O", 0.617, 0.0446, 0.8924], ["Al", 0.662, 0.1706, 0.5859], ["O", 0.9898, 0.151, 0.9021], ["O", 0.958, 0.591, 0.9114], ["Al", 0.8248, 0.3407, 0.6526], ["Ca", 0.7758, 0.4939, 0.8836], ["Ca", 0.8349, 0.1423, 0.8733], ["O", 0.0608, 0.3383, 0.8634], ["Ca", 0.6972, 0.6297, 0.7832], ["Al", 0.3545, 0.2068, 0.7102], ["Ca", 0.8221, 0.7989, 0.8367], ["O", 0.6078, 0.6683, 0.8198], ["Ca", 0.4281, 0.5004, 0.7162], ["O", 0.467, 0.9509, 0.9608], ["O", 0.1271, 0.7007, 0.6182], ["Al", 0.1065, 0.8832, 0.7162], ["Ca", 0.3751, 0.2442, 0.8741], ["Ca", 0.0204, 0.3778, 0.5999], ["Ca", 0.7055, 0.7842, 0.5849], ["O", 0.9716, 0.9006, 0.7322], ["Ca", 0.4279, 0.8337, 0.8895], ["O", 0.5802, 0.9019, 0.7281], ["O", 0.5956, 0.6779, 0.7512], ["O", 0.1916, 0.8552, 0.7422], ["O", 0.8253, 0.6686, 0.5765]]}, "definitions": "The barrier for holes is the channel's valence edge less the insulator's, and that for electrons is the insulator's conduction edge less the channel's. By our own rule, the glass's valence edge passes over one filled level for every 20 anions, which in oxides usually puts it 0.2 to 0.7 eV under the highest, and with nitrogen can put it further. Its conduction edge passes over up to as many empty levels that are spread over fewer than ten atoms.", "run_times": ["r²SCAN and HSE06 on the channel's crystal (4 atoms): 11 s on 16 vCPUs (Intel Xeon).", "melt, quench and vibrations of the glass with PET-MAD, 6 runs (105 atoms): 868 to 1,106 s each on 4 vCPUs (Intel Xeon).", "r²SCAN relaxation of the glass in the DFT code, 6 runs (105 atoms): 165 to 1,285 s each on 16 vCPUs (AMD EPYC, Intel Xeon).", "levels of the glass in the DFT code, once with HSE06 and twice with dielectric-dependent PBE0, 6 runs (105 atoms): 222 to 807 s each on 16 vCPUs (AMD EPYC, Intel Xeon).", "melt and quench of the insulator on the channel with PET-MAD, 10 runs (303 atoms): 1,253 to 3,545 s each on 16 vCPUs (AMD EPYC).", "r²SCAN relaxation of the stack in the DFT code, 10 runs (393 atoms): 460 to 1,473 s each on 16 vCPUs (AMD EPYC, Intel Xeon)."]}